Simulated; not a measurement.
{"formula": "Sc2GaP", "space_group": "Cmcm", "property": "relaxed structure and formation energy", "method": {"name": "r²SCAN", "program": "dft", "known_error": "On compounds other than oxides and halides in our tests, it missed measured formation enthalpies by 0.06 eV per atom and volumes by 1.6% on average. Its competing phases and elements may have used any of our builds. Put on one zero, their energies agreed within 0.13 meV per atom in nine of ten, but about one magnetic run in fifty ended in another state."}, "notes": ["A learned potential took the relaxation's first steps, and DFT finished it. No distortion of lower symmetry was looked for, except any that an order of spins or orbitals brings, so the crystal may be unstable against one.", "The hull is built from a list of measured and predicted phases of these elements, in the same method. Most of those were relaxed by a learned potential and then loosely by DFT, which in a few left the potential's cell as it was.", "In our tests the cohesive energies of 22 transition metals missed by 0.4 eV per atom on average, and a compound carries its elements' errors in proportion.", "The states at the Fermi level are averaged over about 0.1 eV.", "A label such as Sc1 counts that element's sites, in the structure's order.", "Our list of phases has no other structure of this formula, so none was compared."], "structure": {"cell": {"a": 3.861, "b": 21.032, "c": 3.836}, "sites": [["Sc", "4c", 0, 0.0676, 0.25], ["Sc", "4c", 0, 0.3125, 0.25], ["Ga", "4c", 0, 0.4612, 0.25], ["P", "4c", 0, 0.1885, 0.25]], "relaxed_in": "r²SCAN", "before_relaxation": {"source": "a calculated one from the Alexandria database", "space_group": "Cmcm", "cell": {"a": 3.746, "b": 21.273, "c": 3.91}, "sites": [["Sc", "4c", 0, 0.0707, 0.25], ["Sc", "4c", 0, 0.3118, 0.25], ["Ga", "4c", 0, 0.4606, 0.25], ["P", "4c", 0, 0.1894, 0.25]]}}, "values": {"formation_energy_eV_per_atom": -1.18, "energy_above_hull_meV_per_atom": 8, "cohesive_energy_eV_per_atom": 4.75, "band_gap_eV": 0.0, "states_at_fermi_level_per_eV_per_atom": 0.47, "unenhanced_sommerfeld_coefficient_mJ_per_K2_per_mol_of_atoms": 1.1, "density_g_per_cm3": 4.07, "volume_Å3_per_atom": 19.46, "magnetic_order": "none", "dimensions_of_bonding": 3, "is_polar": false, "nearest_neighbours_Å": {"Ga–Ga": 2.52, "Sc–P": 2.54}, "neighbours": {"Sc1": "1 P at 2.54 Å, 6 Ga (4 at 2.79 and 2 at 2.96 Å) and 2 Sc at 3.43 Å", "Sc2": "5 P (1 at 2.61 and 4 at 2.72 Å) and 1 Ga at 3.13 Å", "Ga": "2 Ga at 2.52 Å (99° apart) and 7 Sc (4 at 2.79, 2 at 2.96 and 1 at 3.13 Å)", "P": "6 Sc (1 at 2.54, 1 at 2.61 and 4 at 2.72 Å) [PSc₆ octahedron]"}, "lowest_mixture_of_other_formulas": [{"formula": "ScGa", "space_group": "Cmcm", "share_of_atoms": 0.5, "formation_energy_eV_per_atom": -0.683, "structure_is_from": "the Materials Project"}, {"formula": "ScP", "space_group": "Fm-3m", "share_of_atoms": 0.5, "formation_energy_eV_per_atom": -1.693, "structure_is_from": "the Materials Project"}], "energy_above_that_mixture_meV_per_atom": 8}, "notes_on_the_results": {"notes": ["Through its 1 P, Sc1 shares corners with 5 Sc (Sc–P–Sc 90 to 180°). Through its 5 P, Sc2 shares edges with 8 Sc, and corners with 9 Sc (Sc–P–Sc 90 to 180°). That count leaves out Ga.", "The formation energy is relative to hcp Sc (ferromagnetic in r²SCAN, unlike the real metal; the moments lower that metal by about 40 meV per Sc atom), α-Ga and black P (measured enthalpies usually start from red P or else from white P, which lies higher).", "The relaxed crystal is itself among the listed phases, one from Alexandria.", "No lower state came from starting with parallel or opposed spins."]}, "run_times": {"relaxation_and_ground_state": ["The learned potential PET-MAD, first guess at the structure, which DFT may not use (8 atoms): 16 s on 4 vCPUs (AMD EPYC).", "r²SCAN single point, 9 runs (8 atoms): from 5 s (200 k-points, light settings) to 21 s (243 k-points, spin-polarised, light settings) on 4 vCPUs, summing to 99 s.", "r²SCAN single point, 4 runs (16 atoms, spin-polarised, light settings): from 9 s (98 k-points) to 14 s (100 k-points) on 16 vCPUs (AMD EPYC), summing to 47 s.", "r²SCAN relaxation (8 atoms, 240 k-points, 4 steps): 9 s on 16 vCPUs (AMD EPYC).", "r²SCAN single point with band energies (8 atoms, 280 k-points, bands at 280 k-points): 23 s on 4 vCPUs (Intel Xeon Platinum 8488C).", "Together these used 24 vCPU-minutes."]}}